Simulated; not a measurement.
{"formula": "SrPt3Si", "space_group": "C2/m", "property": "relaxed structure and formation energy", "method": {"name": "r²SCAN", "program": "our DFT code", "known_error": "On alloys and other crystals with few anions or none in our tests, it missed measured formation enthalpies by 0.05 eV per atom and volumes by 1.5% on average. Its competing phases and elements may have used any of our builds. Put on one zero, their energies agreed within 0.13 meV per atom in nine of ten, but about one magnetic run in fifty ended in another state."}, "notes": ["A learned potential took the relaxation's first steps, and DFT finished it. No distortion of lower symmetry was looked for, except any that an order of spins or orbitals brings, so the crystal may be unstable against one.", "The values with spin–orbit coupling rest on a further run, with no atom moved. All the others leave it out. In our tests on six compounds, our DFT code and VASP differed by 0.01 eV per atom on average in the coupling's effect on the formation energy.", "The hull is built from a list of measured and predicted phases of these elements, in the same method. Most of those were relaxed by a learned potential and then loosely by DFT, which in a few left the potential's cell as it was.", "In our tests the cohesive energies of 22 transition metals missed by 0.4 eV per atom on average, and a compound carries its elements' errors in proportion.", "The states at the Fermi level are averaged over about 0.1 eV.", "A label such as Pt1 counts that element's sites, in the structure's order.", "The formation energy is relative to fcc Sr (ferromagnetic in r²SCAN, unlike the real metal; the moments lower that metal by about 8 meV per Sr atom), fcc Pt and diamond Si.", "Our list of phases has no other structure of this formula, so none was compared."], "values": {"formation_energy_eV_per_atom": -0.867, "energy_above_hull_meV_per_atom": 77, "cohesive_energy_eV_per_atom": 5.57, "band_gap_eV": 0.0, "states_at_fermi_level_per_eV_per_atom": 0.38, "unenhanced_sommerfeld_coefficient_mJ_per_K2_per_mol_of_atoms": 0.88, "density_g_per_cm3": 12.63, "volume_Å3_per_atom": 18.44, "magnetic_order": "none", "formation_energy_with_spin_orbit_eV_per_atom": -0.828, "band_gap_with_spin_orbit_eV": 0.0, "states_at_fermi_level_with_spin_orbit_per_eV_per_atom": 0.38, "dimensions_of_bonding": 3, "is_polar": false, "nearest_neighbours_Å": {"Pt–Si": 2.31, "Sr–Pt": 3.06}, "neighbours": {"Sr": "11 Pt at 3.06 to 3.49 Å, 3 Si (1 at 3.13 and 2 at 3.30 Å) and 1 Sr at 3.35 Å", "Pt1": "2 Si at 2.45 Å (180° apart), 6 Pt (2 at 2.92, 2 at 2.93 and 2 at 2.94 Å) and 4 Sr (2 at 3.27 and 2 at 3.36 Å)", "Pt2": "2 Si at 2.39 Å (96° apart), 6 Pt at 2.65 to 3.19 Å and 4 Sr (2 at 3.39 and 2 at 3.49 Å)", "Pt3": "2 Si at 2.31 and 2.73 Å, 5 Pt (1 at 2.77, 2 at 2.82 and 2 at 2.94 Å) and 3 Sr (2 at 3.06 and 1 at 3.11 Å) [1 more Si at 3.11 Å]", "Si": "6 Pt at 2.31 to 2.73 Å and 3 Sr (1 at 3.13 and 2 at 3.30 Å) [1 more Pt at 3.11 Å]"}, "shortest_distances_of_other_pairs_Å": {"Si–Si": 3.56}, "lowest_mixture_of_other_formulas": [{"formula": "Sr3Pt7Si2", "space_group": "R-3m", "share_of_atoms": 0.8, "formation_energy_eV_per_atom": -0.987, "structure_is_by_analogy": true}, {"formula": "Pt2Si", "space_group": "I4/mmm", "share_of_atoms": 0.2, "formation_energy_eV_per_atom": -0.769, "structure_is_from": "the Materials Project"}], "energy_above_that_mixture_meV_per_atom": 77}, "structure": {"cell": {"a": 11.709, "b": 5.838, "c": 5.4, "beta": 92.33}, "sites": [["Sr", "4i", 0.1431, 0, 0.5001], ["Pt", "4e", 0.25, 0.25, 0], ["Pt", "4g", 0, 0.2268, 0], ["Pt", "4i", 0.3981, 0, 0.3598], ["Si", "4i", 0.3811, 0, 0.7839]], "relaxed_in": "r²SCAN", "before_relaxation": {"source": "a calculated one from the Alexandria database", "space_group": "C2/m", "cell": {"a": 11.791, "b": 5.908, "c": 5.411, "beta": 92.45}, "sites": [["Sr", "4i", 0.1437, 0, 0.5], ["Pt", "4e", 0.25, 0.25, 0], ["Pt", "4g", 0, 0.2251, 0], ["Pt", "4i", 0.3978, 0, 0.3582], ["Si", "4i", 0.3816, 0, 0.7844]]}}, "notes_on_the_results": {"notes": ["No lower state came from starting with parallel spins."]}, "run_times": {"relaxation_and_ground_state": ["The learned potential PET-MAD, first guess at the structure, which DFT may not use (10 atoms): 11 s on 4 vCPUs (Intel Xeon).", "Our DFT code, r²SCAN single point, 2 runs (10 atoms): 10 s (192 k-points, light settings) and 26 s (48 k-points, spin-polarised) on 4 vCPUs.", "Our DFT code, r²SCAN single point, 3 runs (10 atoms): from 7 s (192 k-points, spin-polarised, light settings) to 11 s (504 k-points) on 16 vCPUs (AMD EPYC), summing to 26 s.", "Our DFT code, r²SCAN relaxation (10 atoms, 243 k-points, 6 steps): 18 s on 16 vCPUs (AMD EPYC).", "Our DFT code, r²SCAN single point with band energies (10 atoms, 256 k-points, bands at 331 k-points): 22 s on 16 vCPUs (Intel Xeon).", "Our DFT code, r²SCAN single point with density of states (10 atoms, 135 k-points, 1,080-point k-mesh for the density of states): 37 s on 16 vCPUs (Intel Xeon).", "Our DFT code, r²SCAN+SOC single point with density of states (10 atoms, 135 k-points, 1,080-point k-mesh for the density of states): 39 s on 16 vCPUs (Intel Xeon).", "Together these used 41 vCPU-minutes."]}}